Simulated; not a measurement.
{"formula": "C2H5FeN2O2S", "space_group": "P2_1/c", "property": "Bader charges", "method": {"name": "r²SCAN+rVV10, with Bader's analysis of the density", "program": "our DFT code", "known_error": "In our tests on over 100 crystals, our DFT code's and VASP's mean charges of an element differed by 0.01 e in the median, and by about 0.3 e at most, in perchlorates, where our DFT code's match a calculation with all the electrons."}, "notes": ["Sites are numbered by element in the order of the structure's list, and are given only where an element's atoms differ by 0.05 e or more.", "A Bader charge is not an oxidation state: in a salt it's usually smaller, and in an alloy it also counts how the atoms share the space.", "Our own script averages the atoms' charges, and gives any maximum of the density on a bond between two like atoms of a non-metal or metalloid to those atoms.", "The remaining notes are on the crystal's structure and ground state.", "Without a U, the gap in r²SCAN+rVV10 of a compound with moments on an open d shell can be several times too narrow.", "r²SCAN+rVV10 can choose the wrong magnetic order, or give one to a crystal that really has none."], "structure": {"cell": {"a": 6.766, "b": 12.297, "c": 7.633, "beta": 114.05}, "sites": [["Fe", "4e", 0.0526, 0.0329, 0.3569], ["C", "4e", 0.403, 0.6291, 0.1627], ["C", "4e", 0.4742, 0.1689, 0.1337], ["O", "4e", 0.0727, 0.2438, 0.2304], ["O", "4e", 0.1774, 0.6035, 0.6266], ["N", "4e", 0.0586, 0.162, 0.302], ["N", "4e", 0.1196, 0.5542, 0.7277], ["H", "4e", 0.2756, 0.6852, 0.0773], ["H", "4e", 0.3387, 0.1155, 0.053], ["H", "4e", 0.4207, 0.6731, 0.4431], ["H", "4e", 0.4104, 0.2502, 0.1368], ["H", "4e", 0.5108, 0.6159, 0.0902], ["S", "4e", 0.2772, 0.0037, 0.6605]], "relaxed_in": "r²SCAN+rVV10", "starting_structure": "a measured one from the Crystallography Open Database"}, "values": {"mean_charges_e": {"Fe": 1.03, "C": -0.04, "O": -0.44, "N": 0.04, "H": 0.04, "S": -0.35}, "charges_of_unlike_sites_e": {"C1": -0.08, "C2": -0.01}, "mean_basin_volumes_Å3": {"Fe": 10.8, "C": 9.4, "O": 16.3, "N": 12.5, "H": 6.5, "S": 25.0}}, "ground_state": {"method": "r²SCAN+rVV10", "program": "our DFT code", "energy_above_hull_meV_per_atom": 447, "magnetic_order": "antiferromagnetic"}, "notes_on_the_results": {"notes": ["The remaining notes are on the crystal's structure and ground state.", "Its volume ends 5% smaller than in the measured structure from which it began. The calculation leaves out thermal and zero-point expansion."]}, "run_times": {"this_property": ["Our DFT code, r²SCAN+rVV10 single point with Bader charges (52 atoms, 81 k-points, spin-polarised): 5.3 min on 16 vCPUs (Intel Xeon)."]}}